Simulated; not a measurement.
{"layers_of": "Cp", "formula": "C5H5", "series": "Only the coverage changes.", "abbreviations": {"Cp": "cyclopentadienyl, C5H5"}, "face": "IrAl(110)", "about": "Part of a network of reactions for the thermal atomic layer deposition of IrAl on itself. The slab was cut from the crystal at rev-vdW-DF2's lattice (a = 3.006 Å), and is 6.5 Å thick, with its lowest 50% of atoms held and Al and Ir outermost. In rev-vdW-DF2 it had the lowest surface energy, by only 1 to 3%, of 8 endings of 5 low-index faces that aren't polar, each in its smallest cell, at chemical potentials midway between those of the film's equilibria with its two neighbouring solids. In rev-vdW-DF2's tests of this slab with Cl, CO and an adatom, a finer k-mesh than the energies' moved an energy of adsorption by up to 0.04 eV (2.2%), a wider cell (where the site was the same) by 0.02 eV (1.0%), and more held layers by 0.08 eV (4.1%), where the percentages are of those energies' mean size.", "method": "Plane-wave PAW DFT in our DFT code. rev-vdW-DF2 made the structures and vibrations, from starts that learned potentials proposed, and r²SCAN+rVV10, optB88-vdW and RPBE are single points on those structures. optB88-vdW is close kin to rev-vdW-DF2, so their agreement shows little. RPBE has no dispersion, so it binds large fragments too weakly, to the slab and to each other. A star marks what is adsorbed. Energies are electronic, with no zero-point energy unless they say so. PET-MAD ran with D3 dispersion. The slab is Al32Ir32, with its lowest 32 atoms held, in a cell of 1.02 nm² by 25 Å, with a dipole correction. Its k-mesh is 2×2 shifted for structures and 3×3 for energies, which are extrapolated from a Gaussian smearing of 0.2 eV. Each energy had a search for lower electronic states. rev-vdW-DF2's also tested for a magnet, and the other methods have spin only where it found one. Each layer is the lowest that was found with every copy whole and touching the slab, and with no atom of the slab over about 1.8 Å from its site. It has to repeat with the cell, so an order that doesn't fit is missed. Copies may not come within bonding distance, of about 1.25 single bonds, except by metal, Si or B atoms, or as bare P. Nothing here tests a layer against breaking up, or against a compound of the film. The cell holds only a few copies, and some counts can't pack evenly in it. So where the binding jumps, and by how much, depends on the cell as well as on the ligand. ", "known_errors": ["Against 9 binding energies of H, O and small molecules on Ru, Rh and Ir, derived from measurements, the mean absolute error was 0.33 eV (29% of the mean size) in rev-vdW-DF2, 0.49 (43%) in r²SCAN+rVV10, 0.33 (29%) in optB88-vdW and 0.29 (25%) in RPBE. In rev-vdW-DF2, all of them were too strong. RPBE's error is mostly that of NH₃ and two alkanes, which it binds too weakly or not at all. In rev-vdW-DF2, 7 differences between them of over 0.2 eV (0.61 on average) were 25% off, and 100% had the right sign. So rev-vdW-DF2 missed our pass mark (0.2 eV and 25%, with differences under 50% off and 85% right in sign). Trends between faces are barely tested. No measured case had a halogen, a precursor or a large ligand, or was on Mo or a compound.", "Against the 7 densest layers seen in vacuum on Ru and Rh, the mean absolute error was 0.10 of a layer (17% of the mean size) in rev-vdW-DF2, 0.14 (23%) in r²SCAN+rVV10, 0.10 (17%) in optB88-vdW and 0.08 (14%) in RPBE. Ours end where one more molecule binds by under 30 kT, partly at assumed temperatures, and Cl's and Br's were 56% and 31% too dense in rev-vdW-DF2, though slow sticking may limit the measured ones. Against 2 measured falls of binding with coverage on Ru, the mean absolute error was 0.18 eV (41% of the mean size) in rev-vdW-DF2, 0.15 (34%) in r²SCAN+rVV10, 0.18 (40%) in optB88-vdW and 0.07 (16%) in RPBE. So rev-vdW-DF2 met our pass mark (20% in the layers, and 0.2 eV and 50% in the falls). No measured case was of a large ligand, or on Mo or a compound.", "For 42 random fragments and faces, a search twice as long from another seed differed by 0.010 eV a copy on average over 216 counts (4% of their mean change with coverage), and 0.24 at worst, where no atom of the slab had moved by over 0.8 Å. Where one had, it was 0.037 eV a copy on average over 69 counts (11% of their mean change with coverage), and 0.23 at worst.", "In 54 random cases with no spin in the narrower cells, VASP's r²SCAN+rVV10 gave the changes in a copy's mean energy with coverage within 0.011 eV of this program's on average (2.4% of their mean size), and 0.05 eV at worst."], "search": "At each count the learned potential PET-MAD began 48 to 96 relaxations, of ordered and random arrangements and of changes to the lowest. Another learned potential also ranked the lowest, with short anneals. DFT relaxed up to 4 of each count, and a lower one may exist.", "reaction": "5 CH4(g) → (Cp)* + 7.5 H2(g)", "how_to_read": "A further copy's energy is the mean for those added since the row before. Structures have z from the clean slab's highest atom, and leave out H. Distances between copies leave out H.", "clean_face_in_rev-vdW-DF2": {"sides_Å": [[10.41, 0.0], [-3.47, 9.82]], "repeats_of_its_smallest_cell": 8, "work_function_eV": 5.22, "highest_atoms_Å": "Al 6.94 6.14 -2.25; Al 1.74 6.14 -2.25; Al 5.21 3.68 -2.25; Al 8.68 1.23 -2.25; Al 0.00 3.68 -2.25; Al 3.47 1.23 -2.25; Al 3.47 8.59 -2.25; Al -1.74 8.59 -2.25; Ir 4.34 6.14 -2.33; Ir -0.87 6.14 -2.33; Ir 2.60 3.68 -2.33; Ir 6.08 1.23 -2.33; Ir 7.81 3.68 -2.33; Ir 0.87 1.23 -2.33; Ir 0.87 8.59 -2.33; Ir 6.08 8.59 -2.33; Al 5.21 7.36 0.00; Al 0.00 7.36 0.00; Al 3.47 4.91 0.00; Al 6.94 2.45 0.00; Al -1.73 4.91 0.00; Al 1.74 2.45 0.00; Al 5.21 0.00 0.00; Al 0.00 0.00 0.00; Ir 6.08 4.91 -0.25; Ir 0.87 4.91 -0.25; Ir 4.34 2.45 -0.24; Ir 7.81 0.00 -0.24; Ir -0.87 2.45 -0.24; Ir 2.60 0.00 -0.24; Ir 2.60 7.36 -0.25; Ir -2.60 7.36 -0.25"}, "layers": [{"copies": 1, "per_nm²": 1.0, "each_further_copy_eV": {"rev-vdW-DF2": 4.71, "r²SCAN+rVV10": 5.29, "optB88-vdW": 4.82, "RPBE": 6.36, "range": "1.65 eV, 31% of their mean size (0.58 eV without RPBE)", "signs": "agree"}, "in_rev-vdW-DF2": {"copies_by_their_bonds": {"C to 1 Ir (×3)": 1}, "bonds_to_the_slab_Å": {"C–Ir": "2.22 to 2.29"}, "mean_bader_charge_e": -0.38, "work_function_eV": 4.51, "largest_move_of_a_slab_atom_Å": 0.17, "structure_Å": "C 7.06 5.41 1.94; C 7.44 6.86 2.00; C 6.19 7.54 2.40; C 5.14 6.65 2.45; C 5.63 5.30 2.12"}}, {"copies": 2, "per_nm²": 2.0, "each_further_copy_eV": {"rev-vdW-DF2": 4.58, "r²SCAN+rVV10": 5.03, "optB88-vdW": 4.76, "RPBE": 6.52, "range": "1.94 eV, 37% of their mean size (0.45 eV without RPBE)", "signs": "agree"}, "mean_of_all_copies_eV": {"rev-vdW-DF2": 4.65, "r²SCAN+rVV10": 5.16, "optB88-vdW": 4.79, "RPBE": 6.44}, "in_rev-vdW-DF2": {"copies_by_their_bonds": {"C to 1 Al; C to 1 Ir (×4)": 2}, "bonds_to_the_slab_Å": {"C–Al": "2.06", "C–Ir": "2.23 to 2.25"}, "to_the_nearest_other_copy_Å": "3.98", "mean_bader_charge_e": -0.83, "work_function_eV": 4.03, "largest_move_of_a_slab_atom_Å": 0.17, "structure_Å": "C 1.78 5.19 1.94; C 2.64 6.41 1.94; C 1.77 7.56 1.97; C 0.34 7.12 2.04; C 0.40 5.63 1.97; C 7.77 0.95 1.94; C 8.63 2.18 1.94; C 10.01 1.74 1.97; C 10.07 0.24 2.04; C 8.65 -0.20 1.97"}}, {"copies": 3, "per_nm²": 2.9, "each_further_copy_eV": {"rev-vdW-DF2": 5.6, "r²SCAN+rVV10": 6.25, "optB88-vdW": 5.55, "RPBE": 7.51, "range": "1.96 eV, 31% of their mean size (0.70 eV without RPBE)", "signs": "agree"}, "mean_of_all_copies_eV": {"rev-vdW-DF2": 4.97, "r²SCAN+rVV10": 5.53, "optB88-vdW": 5.04, "RPBE": 6.8}, "in_rev-vdW-DF2": {"copies_by_their_bonds": {"C to 1 Al and 1 Ir; C to 1 Ir (×2)": 2, "C to 1 Ir (×3)": 1}, "bonds_to_the_slab_Å": {"C–Al": "2.53 to 2.55", "C–Ir": "2.19 to 2.34"}, "to_the_nearest_other_copy_Å": "3.14 to 3.17", "mean_bader_charge_e": -0.43, "work_function_eV": 4.06, "largest_move_of_a_slab_atom_Å": 0.21, "structure_Å": "C -2.82 7.74 2.16; C -1.41 7.83 1.84; C -0.99 9.26 1.98; C -2.15 9.91 2.59; C -3.22 9.06 2.66; C -0.50 2.72 1.94; C 0.72 3.56 1.82; C 0.38 4.91 2.22; C -0.98 4.84 2.78; C -1.47 3.57 2.62; C 5.48 2.99 1.89; C 4.08 2.89 2.22; C 3.67 4.22 2.69; C 4.69 5.11 2.53; C 5.87 4.44 1.96"}}, {"copies": 4, "per_nm²": 3.9, "each_further_copy_eV": {"rev-vdW-DF2": 5.26, "r²SCAN+rVV10": 5.74, "optB88-vdW": 5.28, "RPBE": 7.37, "range": "2.11 eV, 36% of their mean size (0.48 eV without RPBE)", "signs": "agree"}, "mean_of_all_copies_eV": {"rev-vdW-DF2": 5.04, "r²SCAN+rVV10": 5.58, "optB88-vdW": 5.1, "RPBE": 6.94}, "in_rev-vdW-DF2": {"copies_by_their_bonds": {"C to 1 Al and 1 Ir; C to 1 Ir (×2)": 4}, "bonds_to_the_slab_Å": {"C–Al": "2.47", "C–Ir": "2.21 to 2.33"}, "to_the_nearest_other_copy_Å": "3.25", "mean_bader_charge_e": -0.46, "work_function_eV": 3.96, "largest_move_of_a_slab_atom_Å": 0.2, "structure_Å": "C 0.42 6.00 2.70; C 1.35 5.17 1.96; C 2.57 6.02 1.80; C 2.23 7.36 2.23; C 0.91 7.27 2.85; C 9.17 2.45 2.23; C 7.85 2.36 2.85; C 7.36 1.09 2.70; C 8.30 0.26 1.96; C 9.51 1.11 1.80; C 2.48 0.35 2.23; C 2.13 1.63 2.85; C 3.16 2.52 2.70; C 4.26 1.91 1.96; C 3.86 0.48 1.80; C 7.33 5.39 1.80; C 7.73 6.82 1.96; C 6.63 7.43 2.70; C 5.60 6.54 2.85; C 5.96 5.26 2.23"}}, {"copies": 5, "per_nm²": 4.9, "each_further_copy_eV": {"rev-vdW-DF2": 9.53, "r²SCAN+rVV10": 10.59, "optB88-vdW": 9.17, "RPBE": 10.93, "range": "1.76 eV, 18% of their mean size (1.42 eV without RPBE)", "signs": "agree"}, "mean_of_all_copies_eV": {"rev-vdW-DF2": 5.94, "r²SCAN+rVV10": 6.58, "optB88-vdW": 5.92, "RPBE": 7.74}, "in_rev-vdW-DF2": {"copies_by_their_bonds": {"C to 1 Ir": 3, "C to 1 Al and 1 Ir; C to 1 Ir; H to 1 Ir": 1, "C to 1 Al and 1 Ir; C to 1 Ir (×2)": 1}, "bonds_to_the_slab_Å": {"C–Al": "2.41 to 2.50", "C–Ir": "2.20 to 2.38", "H–Ir": "1.89"}, "to_the_nearest_other_copy_Å": "2.88 to 3.12", "mean_bader_charge_e": -0.35, "work_function_eV": 4.21, "largest_move_of_a_slab_atom_Å": 0.23, "structure_Å": "C -0.67 9.44 2.15; C -1.51 10.09 3.19; C -0.76 10.32 4.31; C 0.60 9.92 4.05; C 0.67 9.41 2.78; C 1.34 6.24 4.03; C 0.19 5.35 4.15; C -0.25 5.03 2.91; C 0.54 5.78 1.88; C 1.58 6.46 2.72; C 6.14 6.02 1.75; C 7.39 6.73 2.10; C 7.05 7.58 3.20; C 5.69 7.48 3.46; C 5.11 6.56 2.56; C 9.26 1.88 1.96; C 7.99 2.38 2.52; C 7.06 1.37 2.60; C 7.64 0.13 2.11; C 9.03 0.42 1.81; C 3.97 2.77 2.06; C 4.86 3.45 3.04; C 4.13 3.91 4.10; C 2.74 3.64 3.86; C 2.62 3.02 2.64"}}], "denser_layers": "The search stopped once further copies bound over 3.5 eV more weakly than a lone one on PET-MAD. Beyond 4 in the cell further copies bind over 3.5 eV more weakly than a lone one in rev-vdW-DF2, so those rows are forced packings. A real layer may saturate well before that.", "unevenness": "In rev-vdW-DF2 these counts lie above patches of a thinner and a denser layer: 3 (0.17 eV a cell). Either the copies gather into islands, or the cell or the search missed a lower arrangement.", "whether_the_methods_agree_on_further_copies": {"margin_eV": 0.05, "on_each_member's_sign": {"agree": 5, "disagree": 0}, "on_each_pair's_order": {"agree": 9, "disagree": 1}}, "run_times": ["a search for a fragment's layers with the learned potential PET-MAD (124 atoms): 2,776 s on 16 vCPUs (AMD EPYC).", "anneals by molecular dynamics, and relaxations with a learned potential, and not DFT, 5 runs (74 to 114 atoms): 35 to 77 s each on one shared H100.", "relaxations with a learned potential, and not DFT, 5 runs (74 to 114 atoms): 2 to 3 s each on one shared H100.", "rev-vdW-DF2 relaxation of a slab in our DFT code, 20 runs (64 to 114 atoms): 18 to 673 s each on 16 vCPUs (AMD EPYC, Intel Xeon).", "rev-vdW-DF2 single point on a slab in our DFT code, with a search for lower electronic states, 7 runs (64 to 114 atoms): 13 to 732 s each on 16 vCPUs (AMD EPYC, Intel Xeon).", "r²SCAN+rVV10 single point on a slab in our DFT code, with a search for lower electronic states, 6 runs (64 to 114 atoms): 79 to 208 s each on 16 vCPUs (AMD EPYC, Intel Xeon).", "optB88-vdW single point on a slab in our DFT code, with a search for lower electronic states, 6 runs (64 to 114 atoms): 30 to 158 s each on 16 vCPUs (AMD EPYC, Intel Xeon).", "RPBE single point on a slab in our DFT code, with a search for lower electronic states, 6 runs (64 to 114 atoms): 19 to 118 s each on 16 vCPUs (AMD EPYC, Intel Xeon)."]}